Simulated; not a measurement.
{"formula": "HfIrZn", "space_group": "Cmcm", "property": "electric field gradients and quadrupole couplings", "method": {"name": "r²SCAN", "program": "dft", "known_error": "These runs use's own PAW data, which differ from the ground state's."}, "notes": ["The gradients are for atoms at rest. Vzz is the tensor's principal value of largest size. A coupling is the size of eQVzz/h, for the isotope's tabulated quadrupole moment Q (Stone, IAEA, INDC(NDS)-0833, 2021).", "Spin–orbit coupling is left out, which can move the gradients at and beside Hf and Ir. In our tests it moved some heavy elements' by next to nothing, and Bi's in Bi₂Se₃ by over half."], "caution": "Some of these results are doubtful; see the notes after them.", "values": {"sites": {"Hf": {"Vzz_1e21_V_per_m2": 15.5, "asymmetry": 0.55, "isotope": "177Hf", "quadrupole_coupling_size_MHz": 1261, "highest_NQR_line_MHz": 262}, "Ir": {"Vzz_1e21_V_per_m2": -1.48, "asymmetry": 0.48, "Vzz_axis": "along c", "isotope": "191Ir", "quadrupole_coupling_size_MHz": 29.2, "highest_NQR_line_MHz": 15.2}, "Zn": {"Vzz_1e21_V_per_m2": 10.4, "asymmetry": 0.28, "isotope": "67Zn", "quadrupole_coupling_size_MHz": 30.7, "highest_NQR_line_MHz": 9.07}}}, "structure": {"cell": {"a": 4.207, "b": 9.242, "c": 5.162}, "sites": [["Hf", "4c", 0, 0.2849, 0.25], ["Ir", "4c", 0, 0.6004, 0.25], ["Zn", "4a", 0, 0, 0]], "relaxed_in": "r²SCAN", "starting_structure": "a calculated one from the Open Quantum Materials Database"}, "ground_state": {"method": "r²SCAN", "program": "dft", "energy_above_hull_meV_per_atom": 0, "magnetic_order": "none"}, "notes_on_the_results": {"notes": ["At Ir, a coarser mesh of k-points changes the gradient by 9%.", "By Löwdin's projections in the DFT code, Ir's d orbitals hold 8.17 electrons, and dxy + dx²−y² − (dxz + dyz)/2 − dz² is +0.03, with z along the axis of Vzz. These counts move charge from anions to cations, so they compare only between sites with like neighbours, and to about 0.03 electron. A positive imbalance makes Vzz more positive, but uneven p orbitals, which aren't counted, often outweigh it.", "The gradient at Ir is less sure than the known error says.", "At Hf and Zn, a coarser mesh of k-points may change the gradient by up to a quarter, or by 0.04 × 10²¹ V/m² where it is small."]}, "run_times": {"this_property": ["r²SCAN single point with electric field gradients (6 atoms, 3,840 k-points): 70 s on 4 vCPUs (Intel Xeon).", "r²SCAN single point with electric field gradients on a coarser k-mesh as a check (6 atoms, 1,920 k-points): 26 s on 4 vCPUs (Intel Xeon).", "r²SCAN single point (6 atoms, 960 k-points): 35 s on 4 vCPUs (AMD EPYC).", "Together these used 8.7 vCPU-minutes."]}}